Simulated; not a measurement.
{"formula": "VAgAu2", "space_group": "P4/mmm", "property": "magnetocrystalline anisotropy and orbital moments", "method": {"name": "r²SCAN with spin–orbit coupling, in the projected form, by second variation, summed by tetrahedra", "program": "dft", "known_error": "On 20 ferromagnetic metals in our tests, given their measured structures and orders, it had the measured easy direction for 16 and the anisotropy constant within a factor of two for 10, but another order can reverse its sign. r²SCAN has no unique form for spins that can tilt. On 60 random magnets with small cells, in the DFT code but with smearing, older PAW data and coarser k-meshes, the spin–orbit part in its multicollinear form, which we trust less, differed from the projected form's by a median of 21%, and had the other sign for 6. In the projected form, second variation came within 10% of self-consistent runs for 56 of the 58 of those that had both."}, "notes": ["In the calculated order, spins are opposed in all of the V–V pairs at 2.90 Å and in none at 4.10 Å. The real crystal's pattern can be another.", "With so heavy an element, second variation can be a third off a self-consistent result.", "The anisotropy is for 0 K, and includes the dipolar energy. We haven't tested the orbital moments against measurements.", "The remaining notes are on the crystal's structure and ground state.", "r²SCAN can give a metal moments that are too large, or that the real one lacks, and can choose the wrong order."], "values": {"anisotropy_constant_MJ_per_m3": -1.69, "anisotropy_energy_meV_per_magnetic_atom": -0.71, "easy_plane_at_right_angles_to": "c", "direction_is_clear_of_the_k_point_error": true, "orbital_moments_μB": {"spins along c": {"V": 0.019, "Ag": 0.001}, "spins along a": {"V": 0.021, "Ag": 0.003}}}, "structure": {"cell": {"a": 2.898, "c": 7.974}, "sites": [["V", "1a", 0, 0, 0], ["Ag", "1b", 0, 0, 0.5], ["Au", "2h", 0.5, 0.5, 0.2362]], "relaxed_in": "r²SCAN", "starting_structure": "a calculated one from the Alexandria database"}, "ground_state": {"method": "r²SCAN", "program": "dft", "energy_above_hull_meV_per_atom": 1, "magnetic_order": "antiferromagnetic"}, "notes_on_the_results": {"notes": ["Spin–orbit coupling is added to the collinear state by second variation. In r²SCAN the spin moments within atomic spheres are V ±2.03 μB.", "The spins lie in the plane at right angles to c. Along c they cost 0.71 meV per magnetic atom more, so K = −1.69 MJ/m³, to within about 0.04 from the k-points and how they are summed.", "In meV per magnetic atom, the energy along a less that along c is made of −0.73 from spin–orbit coupling in second variation with smearing, +0.00 from removing the smearing and +0.02 from the dipolar fields between the atoms (without a sample's shape). Half the change in each element's spin–orbit energy is V +0.00, Ag −0.02, Au −0.67. That splits what two elements cause together equally between them, and would add up to the first part if second order were exact.", "Orbital moments are means over a site's atoms, projected on orthogonalised (Löwdin) atomic orbitals, in second variation, and positive where parallel to the atom's spin.", "The dipolar part is summed over the spin density of the run without spin–orbit coupling. It leaves out each atom's field on itself, taking an atom to be all the points that lie nearest to it.", "In its projected form, r²SCAN sees the spin density only along the direction that is being tested, so a tilt of the spins away from that direction has no exchange field.", "The finest k-mesh has 3,240 points. The directions' energies are summed on it by tetrahedra, which have no smearing but converge more slowly with the k-mesh. The density, the spin and orbital moments and the elements' shares have a Gaussian smearing of 0.1 eV. The PAW data and the cutoff, of 462 eV, are the defaults of the DFT code."]}, "run_times": {"this_property": ["r²SCAN single point (8 atoms, 405 k-points, spin-polarised): 16 s on 4 vCPUs (Intel Xeon).", "NumPy and SciPy, dipolar sum over the spin density: 4 s on 4 vCPUs (Intel Xeon).", "r²SCAN single point with force-theorem magnetic anisotropy, continued from the converged state (8 atoms, 405 k-points, 3,240-point k-mesh for the non-self-consistent bands, spin-polarised): 3.4 min on 4 vCPUs (Intel Xeon).", "Together these used 15 vCPU-minutes."]}}